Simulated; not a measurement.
{"formula": "Rh2ZnSi", "space_group": "P4/mmm", "property": "relaxed structure and formation energy", "method": {"name": "r²SCAN", "program": "dft", "known_error": "On alloys and other crystals with few anions or none in our tests, it missed measured formation enthalpies by 0.05 eV per atom and volumes by 1.5% on average. Its competing phases and elements may have used one too. Put on one zero, their energies agreed within 0.13 meV per atom in nine of ten, but about one magnetic run in fifty ended in another state."}, "notes": ["A learned potential took the relaxation's first steps, and DFT finished it. No distortion of lower symmetry was looked for, except any that an order of spins or orbitals brings, so the crystal may be unstable against one.", "The hull is built from a list of measured and predicted phases of these elements, in the same method. Most of those were relaxed by a learned potential and then loosely by DFT, which in a few left the potential's cell as it was.", "In our tests the cohesive energies of 22 transition metals missed by 0.4 eV per atom on average, and a compound carries its elements' errors in proportion.", "The states at the Fermi level are averaged over about 0.1 eV.", "The formation energy is relative to fcc Rh, hcp Zn and diamond Si."], "caution": "Some of these results are doubtful; see the notes after them.", "values": {"formation_energy_eV_per_atom": -0.718, "energy_above_hull_meV_per_atom": 15, "cohesive_energy_eV_per_atom": 4.97, "band_gap_eV": 0.0, "states_at_fermi_level_per_eV_per_atom": 0.33, "unenhanced_sommerfeld_coefficient_mJ_per_K2_per_mol_of_atoms": 0.77, "density_g_per_cm3": 9.58, "volume_Å3_per_atom": 12.97, "magnetic_order": "none", "dimensions_of_bonding": 3, "is_polar": false, "nearest_neighbours_Å": {"Rh–Si": 2.47, "Rh–Zn": 2.67}, "neighbours": {"Rh": "4 Si at 2.47 Å, 4 Zn at 2.67 Å and 5 Rh (1 at 2.83 and 4 at 2.87 Å)", "Zn": "8 Rh at 2.67 Å and 4 Zn at 2.87 Å", "Si": "8 Rh at 2.47 Å and 4 Si at 2.87 Å"}, "shortest_distances_of_other_pairs_Å": {"Zn–Si": 3.16}, "lowest_mixture_of_other_formulas": [{"formula": "Rh3Zn2Si", "space_group": "Cmmm", "share_of_atoms": 0.75, "formation_energy_eV_per_atom": -0.696, "structure_is_from": "Alexandria"}, {"formula": "RhSi", "space_group": "Pnma", "share_of_atoms": 0.25, "formation_energy_eV_per_atom": -0.846, "structure_is_from": "the Materials Project"}], "energy_above_that_mixture_meV_per_atom": 15}, "structure": {"cell": {"a": 2.865, "c": 6.322}, "sites": [["Rh", "2g", 0, 0, 0.276], ["Zn", "1c", 0.5, 0.5, 0], ["Si", "1d", 0.5, 0.5, 0.5]], "relaxed_in": "r²SCAN", "before_relaxation": {"source": "a calculated one from the Open Quantum Materials Database", "space_group": "P4/mmm", "cell": {"a": 2.884, "c": 6.467}, "sites": [["Rh", "2g", 0, 0, 0.2787], ["Zn", "1c", 0.5, 0.5, 0], ["Si", "1d", 0.5, 0.5, 0.5]]}}, "notes_on_the_results": {"notes": ["Learned potentials relaxed some other structures of this formula and put them higher, and DFT didn't calculate them, so one may still be lower. The nearest is in space group Fm-3m, and is estimated to lie about 20 meV per atom higher.", "The relaxed crystal is itself among the listed phases, one from OQMD.", "No lower state came from starting with parallel spins. The first, coarse run had moments, which died in the relaxation."]}, "run_times": {"relaxation_and_ground_state": ["The learned potential PET-MAD, first guess at the structure, which DFT may not use (4 atoms): 9 s on 4 vCPUs (Intel Xeon).", "r²SCAN single point, 4 runs (4 atoms): from 5 s (576 k-points, light settings) to 8 s (576 k-points, spin-polarised, light settings) on 4 vCPUs (AMD EPYC), summing to 26 s.", "r²SCAN relaxation, 2 runs (4 atoms, 726 k-points, spin-polarised, 6 steps): 15 to 18 s each on 4 vCPUs (AMD EPYC).", "r²SCAN relaxation (4 atoms, 4,046 k-points, 7 steps): 12 s on 16 vCPUs (AMD EPYC).", "r²SCAN single point with band energies (4 atoms, 800 k-points, bands at 355 k-points): 8 s on 4 vCPUs (AMD EPYC).", "Together these used 8.3 vCPU-minutes."]}}